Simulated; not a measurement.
{"formula": "BaLa2FeS5", "space_group": "I4/mcm", "property": "dielectric response", "method": {"name": "r²SCAN+U (U = 2.5 eV on Fe) finite displacements for the vibrations and the Born charges, by forces and Berry phases, and PBEsol+U (U = 3.5 eV on Fe) perturbation theory for the electronic permittivity, at 0 K, in its magnetic order and averaged over that order's domains", "program": "dft", "known_error": "In our tests on magnetic insulators, nearly all with a U, PBEsol's electronic permittivity on its own structures was typically 17% above the measured one (17 crystals, whose mean errors ran from 5 to 40%), and in CrN, where it stood in as it does here, both permittivities were about 35% above those of one measured film."}, "notes": ["The indices and the reflectance, at normal incidence, hold well below the gap and above the vibrations, and the polarisability is by Clausius and Mossotti's relation. A single permittivity is a mean over directions, and the single index and the reflectance follow from the mean electronic permittivity. The principal indices are listed lowest first, and the birefringence is their spread.", "Tensors have x along a and y in the plane of a and b, and a Born tensor is that of the atom at its site's listed position, with a row for each direction of the field. An element's sites are numbered in the structure's order.", "The listed frequencies are harmonic, at Γ and transverse, with each degenerate set given once. Stability away from Γ wasn't calculated.", "The remaining notes are on the crystal's structure and ground state.", "r²SCAN can choose the wrong magnetic order, or give one to a crystal that really has none."], "caution": "Some of these results are doubtful; see the notes after them.", "values": {"static_permittivity": 59.9, "electronic_permittivity": 9.92, "ionic_permittivity": 50.0, "refractive_index": 3.15, "principal_refractive_indices": [2.737, 2.737, 3.843], "birefringence": 1.106, "reflectance_below_the_gap": 0.268, "electronic_polarisability_Å3_per_formula_unit": 39.5, "static_permittivity_tensor": [[21.6, 0, 0], [0, 21.6, 0], [0, 0, 136]], "electronic_permittivity_tensor": [[7.49, 0, 0], [0, 7.49, 0], [0, 0, 14.8]], "born_charges_e": [{"site": "Ba", "mean": 2.78, "tensor": [[2.68, 0, 0], [0, 2.68, 0], [0, 0, 3.0]]}, {"site": "La", "mean": 4.61, "tensor": [[4.52, 0.28, 0], [0.28, 4.52, 0], [0, 0, 4.79]]}, {"site": "Fe", "mean": 3.09, "tensor": [[1.38, 0, 0], [0, 1.38, 0], [0, 0, 6.49]]}, {"site": "S1", "mean": -2.86, "tensor": [[-3.35, 0.33, 0], [-0.33, -3.35, 0], [0, 0, -1.88]]}, {"site": "S2", "mean": -3.06, "tensor": [[-2.44, -0.32, -0.33], [-0.32, -2.44, -0.33], [-0.65, -0.65, -4.3]]}], "infrared_active_frequencies_cm-1": [55, 73, 79, 102, 130, 133, 145, 165, 191, 208, 243, 320, 351], "permittivity_that_each_adds": [21.4, 0.31, 17.9, 0.43, 0.47, 6.6, 0.3, 0.24, 0.09, 0.99, 0.0, 0.84, 0.34], "other_optical_frequencies_cm-1": [60, 64, 76, 77, 89, 93, 105, 119, 123, 123, 126, 148, 148, 156, 169, 179, 185, 206, 209, 214, 326, 354, 357, 363], "highest_polar_longitudinal_frequency_cm-1": 369}, "structure": {"cell": {"a": 8.013, "c": 13.512}, "sites": [["Ba", "4a", 0, 0, 0.25], ["La", "8h", 0.1625, 0.6625, 0], ["Fe", "4b", 0, 0.5, 0.25], ["S", "4c", 0, 0, 0], ["S", "16l", 0.1487, 0.6487, 0.3624]], "relaxed_in": "r²SCAN", "starting_structure": "a calculated one from the Materials Project"}, "ground_state": {"method": "r²SCAN", "program": "dft", "energy_above_hull_meV_per_atom": 1, "magnetic_order": "antiferromagnetic"}, "notes_on_the_results": {"notes": ["In r²SCAN the gap is under 0.3 eV, so the crystal was relaxed again in r²SCAN+U, with a U of 2.5 eV on Fe. These results are for that crystal, and the structure that is given is the one from which it began. The new cell is 1.9% larger, and its gap on the k-mesh is 1.39 eV.", "Perturbation theory here doesn't take r²SCAN with spin, so the electronic permittivity is PBEsol+U's, on the same structure. HSE06 gave no electronic permittivity. The response to a field didn't converge with the k-points of our usual mesh, and no finer one was run. So PBEsol stood in for HSE06, with a U of 3.5 eV on Fe. In our tests PBEsol+U's value was 8 to 34% above HSE06's in seven magnets, and 81% in one with a narrow gap, so it doesn't compare well with another crystal's in HSE06.", "Of the 50.0 that the ions add to the mean permittivity, 21.4 comes from the vibration at 55 cm⁻¹ (kinetic energy 32% Ba, 28% S, 23% Fe and 17% La), 17.9 from that at 79 cm⁻¹ (56% S and 43% Ba) and 6.60 from that at 133 cm⁻¹ (68% S and 29% La). The polar vibrations' mean frequency, weighted by what each adds and taken over inverse squares, is 69 cm⁻¹.", "The lowest optical vibration's kinetic energy is 32% Ba, 28% S, 23% Fe and 17% La, and the highest one's 99% S.", "With so narrow a gap the electronic permittivity can be far off.", "The structure's symmetry forbids piezoelectricity.", "A comparison in PBEsol, with a U of 3.5 eV on Fe, on the crystal relaxed again, gave no result. The electrons, or their response, did not reach self-consistency. That relaxation, and any run in PBEsol with phonons or Berry phases, count in this record's times, but not in its values.", "The remaining notes are on the crystal's structure and ground state.", "Calculated moments can open a gap as narrow as this crystal's in one that is really a metal, as r²SCAN's do in TaSe₂, though a real gap may also be wider."]}, "run_times": {"this_property": ["r²SCAN+U single point, 3 runs (36 atoms, spin-polarised): from 16 s to 52 s (both of those: 16 k-points) on 16 vCPUs (AMD EPYC), summing to 1.9 min.", "r²SCAN+U search for the lowest filling of the orbitals (36 atoms, 4 k-points, spin-polarised, light settings): 2.3 min on 4 vCPUs (AMD EPYC).", "r²SCAN+U relaxation (36 atoms, 16 k-points, spin-polarised, 5 steps): 31 s on 16 vCPUs (AMD EPYC).", "r²SCAN+U single point with band energies, 2 runs (36 atoms, 60 k-points, spin-polarised): 84 s (bands at 36 k-points) and 85 s (bands at 22 k-points) on 16 vCPUs.", "r²SCAN+U finite-difference Γ-point phonons with their ground state (36 atoms, 32 k-points, spin-polarised): 83 min on 16 vCPUs (AMD EPYC).", "r²SCAN+U finite-difference Γ-point phonons with their ground state (36 atoms, 128 k-points, spin-polarised): 3.5 h on 32 vCPUs (AMD EPYC).", "r²SCAN+U single point with Berry-phase polarisation, 22 runs (36 atoms, 100 k-points, spin-polarised): 5.2 to 15 min each on 32 vCPUs, summing to 3.4 h.", "HSE06 single point (36 atoms, 8 k-points, spin-polarised): 27 min on 16 vCPUs (AMD EPYC).", "HSE06 DFPT permittivity and Born charges with their ground state, stopped by an error (36 atoms, 8 k-points, spin-polarised): 80 min on 32 vCPUs (AMD EPYC).", "HSE06 DFPT permittivity and Born charges with their ground state (36 atoms, 8 k-points, spin-polarised): 2.6 h on 32 vCPUs (AMD EPYC).", "PBEsol+U single point, 2 runs (36 atoms, 16 k-points, spin-polarised): 32 to 76 s each on 4 vCPUs (AMD EPYC).", "PBEsol+U single point, 3 runs (36 atoms, spin-polarised): from 23 s (60 k-points) to 33 s (64 k-points) on 16 vCPUs (AMD EPYC), summing to 86 s.", "PBEsol+U search for the lowest filling of the orbitals (36 atoms, 4 k-points, spin-polarised, light settings): 75 s on 4 vCPUs (AMD EPYC).", "PBEsol+U single point with band energies, 4 runs (36 atoms, 60 k-points, spin-polarised): from 43 s (bands at 22 k-points) to 66 s (bands at 36 k-points) on 16 vCPUs (AMD EPYC), summing to 3.5 min.", "PBEsol+U DFPT permittivity and Born charges with their ground state (36 atoms, 8 k-points, spin-polarised): 7.6 min on 16 vCPUs (AMD EPYC).", "PBEsol+U DFPT permittivity and Born charges with their ground state (36 atoms, 32 k-points, 144-point k-mesh for the field's response in a reduced basis, spin-polarised): 29 min on 32 vCPUs (AMD EPYC).", "PBEsol+U relaxation, 2 runs (36 atoms, spin-polarised): 30 s (32 k-points, 2 steps) and 32 s (16 k-points, 6 steps) on 16 vCPUs (AMD EPYC).", "PBEsol+U DFPT Γ-point phonons, permittivity and Born charges with their ground state, with its SCF unconverged, 2 runs (36 atoms, 32 k-points, spin-polarised): 2.0 to 2.4 h each on 32 vCPUs (AMD EPYC).", "Together these used 542 vCPU-hours."]}}